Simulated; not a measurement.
{"formula": "InTaO4", "space_group": "C2/m", "property": "elastic stiffness", "method": {"name": "r²SCAN, from the stresses under strains of about 1% with the atoms relaxed, at 0 K", "program": "dft", "known_error": "In our tests of r²SCAN on semiconductors and insulators without moments, the bulk modulus was typically 6% from the measured one (167 crystals), and the shear modulus 4%, mostly too high (57)."}, "notes": ["The constants are the independent ones, in Voigt's notation, with x along a and y in the plane of a and b.", "The first three moduli are a polycrystal's, as Hill's means of Reuss's and Voigt's bounds, and they give the sound speeds and the Debye temperature. The hydrostatic bulk modulus is a single crystal's, in the limit of zero pressure. The minimum conductivity is Cahill's estimate of what vibrations alone would carry in the same solid fully disordered, at high temperature, and isn't the crystal's.", "An elastically stable crystal can still have unstable vibrations.", "The values leave out spin–orbit coupling.", "The remaining notes are on the crystal's structure and ground state.", "In a wide-gap oxide of Ti, V, Nb, Ta, Mo or W, the gap in r²SCAN is typically 0 to 15% below the measured edge of absorption, by our tests."], "caution": "The crystal's structure or ground state is in some doubt; see the notes after the results.", "values": {"bulk_modulus_GPa": 176, "shear_modulus_GPa": 48.9, "young_modulus_GPa": 134, "poisson_ratio": 0.37, "elastically_stable": true, "elastic_constants_GPa": {"C11": 242, "C12": 141, "C13": 124, "C22": 318, "C23": 96.7, "C33": 306, "C44": 26.8, "C55": 33.3, "C66": 46.4, "C15": -1.7, "C25": -1.8, "C35": 10.5, "C46": 3.4}, "density_g_per_cm3": 6.99, "hydrostatic_bulk_modulus_GPa": 176, "bulk_modulus_bounds_GPa": [176, 177], "shear_modulus_bounds_GPa": [43.0, 54.9], "universal_anisotropy_index": 1.4, "bulk_over_shear_modulus": 3.6, "young_moduli_along_x_y_z_GPa": [154, 233, 236], "linear_compressibilities_along_x_y_z_per_TPa": [2.26, 1.57, 1.87], "longitudinal_sound_speed_km_per_s": 5.87, "transverse_sound_speed_km_per_s": 2.65, "mean_sound_speed_km_per_s": 2.98, "debye_temperature_K": 366, "minimum_lattice_thermal_conductivity_W_per_m_K": 1.1}, "measured": ["Measured on InTaO4 (wolframite, P2/c): bulk modulus 179 GPa.", "Measured on TaInO4 (P2/c): bulk modulus 179 GPa (powder, X-ray diffraction under pressure)."], "structure": {"cell": {"a": 13.255, "b": 3.889, "c": 6.949, "beta": 107.44}, "sites": [["In", "4i", 0.1928, 0, 0.2952], ["Ta", "4i", 0.0994, 0, 0.7135], ["O", "4i", 0.0509, 0, 0.3726], ["O", "4i", 0.1311, 0, 0.9861], ["O", "4i", 0.2465, 0, 0.6477], ["O", "4i", 0.3739, 0, 0.3069]], "relaxed_in": "r²SCAN", "starting_structure": "a calculated one from the Alexandria database"}, "ground_state": {"method": "r²SCAN", "program": "dft", "energy_above_hull_meV_per_atom": 55, "magnetic_order": "none"}, "notes_on_the_results": {"notes": ["The remaining notes are on the crystal's structure and ground state.", "The crystal lies 55 meV per atom above another structure of this formula, a measured one (COD 4329321) in space group P2/c."]}, "run_times": {"this_property": ["r²SCAN relaxation in a fixed cell for the elastic constants, 9 runs (12 atoms, 120 k-points): from 7 s (3 steps) to 16 s (5 steps) on 16 vCPUs (AMD EPYC), summing to 1.8 min."]}}